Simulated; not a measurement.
{"formula": "Ca4SiP4", "space_group": "P-43n", "property": "orbital make-up of the electronic states", "method": {"name": "r²SCAN, with Löwdin's projections of the states", "program": "our DFT code", "known_error": "In our tests on 61 crystals, our DFT code and VASP agreed within 0.05 eV on a centre and 1 point on a share nine times in ten, but another choice of orbitals often changes a share by 10 to 60% of itself, and typically moves a centre by 0.1 eV, or by 0.3 for an early metal's d and 0.7 for a metal's p."}, "notes": ["Our DFT code projects the states on free atoms' orbitals, made orthogonal by Löwdin's method, and our own script averages over energy, so counts and shares are approximate.", "A shell's centre is the mean energy of the middle 80% of its filled states, over all its element's atoms, and its marks are the means around their 10% and 90% points. Its count includes its share of the bonds, so a formally empty shell has one too.", "Energies are from the valence-band top, and states are counted down to −17 eV. A shell may have gaps between its marks, so its centre is a mean and needn't be a level. Weight in a distant band can pull a mark far out, and the centre too.", "The shares of the highest filled and the lowest empty state are means over any states that are degenerate with them. Those within 0.3 eV can differ, since a flatter band nearby can outweigh that state.", "The rest of the states lies in shells that aren't named, such as most elements' outer s, or in no orbital, as between the atoms. Most metals' empty p shells aren't projected on, so their neighbours' counts and shares take in part of that weight.", "The empty d shell of Ca is projected on for the shares, and not for the counts.", "The d shell of Ca is wide enough to take in part of the neighbours' states, so its weight in the filled states can be too high.", "The remaining notes are on the crystal's structure and ground state.", "The gap in r²SCAN is typically 20 to 30% too narrow, by our tests."], "structure": {"cell": {"a": 11.858}, "sites": [["Ca", "8e", 0.1457, 0.1457, 0.1457], ["Ca", "24i", 0.0956, 0.3548, 0.8663], ["Si", "2a", 0, 0, 0], ["Si", "6c", 0.25, 0.5, 0], ["P", "8e", 0.3905, 0.3905, 0.3905], ["P", "24i", 0.1076, 0.3537, 0.6179]], "relaxed_in": "r²SCAN", "starting_structure": "a calculated one from the Materials Project"}, "values": {"filled_shells": {"Si 3p": {"electrons_per_atom": 2.6, "centre_eV": null, "lower_mark_eV": null, "upper_mark_eV": -2.8}, "P 3p": {"electrons_per_atom": 4.6, "centre_eV": -1.61, "lower_mark_eV": -3.9, "upper_mark_eV": -0.4}}, "shares_within_0.3_eV_of_the_valence_band_top_percent": {"P 3p": 85, "Ca 3d": 12, "the rest": 3}, "shares_within_0.3_eV_of_the_conduction_band_bottom_percent": {"Ca 3d": 63, "P 3p": 15, "Si 3p": 3, "the rest": 19}, "shares_of_the_highest_filled_state_percent": {"P 3p": 91, "Ca 3d": 5, "the rest": 4}, "shares_of_the_lowest_empty_state_percent": {"Ca 3d": 66, "P 3p": 15, "Si 3p": 1, "the rest": 18}}, "ground_state": {"method": "r²SCAN", "program": "our DFT code", "energy_above_hull_meV_per_atom": 0, "magnetic_order": "none"}, "notes_on_the_results": {"notes": ["Part of Si 3p lies far down, among the s bands, which pull its lower mark down to −9.5 eV, and can pull its centre too, which comes out at −5.60 eV, so neither is given as a value."]}, "run_times": {"this_property": ["Our DFT code, r²SCAN single point with density of states, 2 runs (72 atoms, 3×3×3 k-mesh, 5×5×5 k-mesh for the density of states): 9.6 to 9.7 min each on 16 vCPUs (Intel Xeon).", "Of these, the runs added for the analysis of the shells (methods run: r²SCAN) used 2.6 vCPU-hours.", "Of these, the runs added for the analysis of the band edges (methods run: r²SCAN) used 2.6 vCPU-hours.", "A calculation may also rest on runs that weren't added for it."]}}